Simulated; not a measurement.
{"formula": "Y2Au3ZnAl4", "space_group": "P-4m2", "property": "Mössbauer parameters", "of": {"nucleus": "197Au"}, "method": {"name": "r²SCAN", "program": "dft", "known_error": "Those of linear gold(I) were 11 to 38% too small, and those of square-planar gold(III) up to 1.9 mm/s off, most of all where the measured one is near zero."}, "notes": ["Spin–orbit coupling is left out, which can move the gradients at and beside Au. In our tests it moved some heavy elements' by next to nothing, and Bi's in Bi₂Se₃ by over half.", "The line was fitted to shifts from −1.47 to +2.45 mm/s, so one outside that range may be further off."], "caution": "Some of these results are doubtful; see the notes after them.", "values": {"sites": {"Au1": {"isomer_shift_mm_per_s": null, "quadrupole_splitting_mm_per_s": -1.44, "Vzz_1e21_V_per_m2": -13.6, "asymmetry": 0, "Vzz_axis": "along c"}, "Au2": {"isomer_shift_mm_per_s": null, "quadrupole_splitting_mm_per_s": 0.63, "Vzz_1e21_V_per_m2": 5.87, "asymmetry": 0.17, "Vzz_axis": "along c (towards a neighbouring Al)"}}}, "structure": {"cell": {"a": 4.244, "c": 10.65}, "sites": [["Y", "2g", 0, 0.5, 0.246], ["Au", "1a", 0, 0, 0], ["Au", "2g", 0, 0.5, 0.6353], ["Zn", "1b", 0.5, 0.5, 0], ["Al", "1c", 0.5, 0.5, 0.5], ["Al", "1d", 0, 0, 0.5], ["Al", "2g", 0, 0.5, 0.8661]], "relaxed_in": "r²SCAN", "starting_structure": "a calculated one from the Alexandria database"}, "ground_state": {"method": "r²SCAN", "program": "dft", "energy_above_hull_meV_per_atom": 0, "magnetic_order": "none"}, "notes_on_the_results": {"notes": ["The parameters are for atoms at rest. Velocities are for the γ ray of 77.3 keV. The splitting has the sign of eQVzz, for the ground level's tabulated quadrupole moment Q of +547 mb (Stone, IAEA, INDC(NDS)-0833, 2021). A site's number counts its element's sites in the structure's order.", "At Au1 the isomer shift comes out as +4.27 mm/s.", "At Au1, a coarser mesh of k-points changes the quadrupole splitting by 0.09 mm/s.", "At Au2 the isomer shift comes out as +5.59 mm/s.", "By Löwdin's projections in the DFT code, Au1's d orbitals hold 9.59 electrons, and dxy + dx²−y² − (dxz + dyz)/2 − dz² is +0.03, with z along the axis of Vzz; Au2's d orbitals hold 9.54 electrons, and dxy + dx²−y² − (dxz + dyz)/2 − dz² is +0.01, with z along the axis of Vzz. These counts move charge from anions to cations, so they compare only between sites with like neighbours, and to about 0.03 electron. A positive imbalance makes Vzz more positive, but uneven p orbitals, which aren't counted, often outweigh it.", "The isomer shift is against a source in Pt, from the density at the nucleus by a straight line that is fitted to the measured shifts of 12 sites. It misses those by nearly a fifth of their range, so the shift isn't given as a value."]}, "run_times": {"this_property": ["r²SCAN single point with electric field gradients (10 atoms, 2,000 k-points): 1.9 min on 4 vCPUs (Intel Xeon).", "r²SCAN single point with electric field gradients on a coarser k-mesh as a check (10 atoms, 968 k-points): 41 s on 4 vCPUs (Intel Xeon).", "r²SCAN single point (10 atoms, 432 k-points): 23 s on 4 vCPUs (AMD EPYC).", "Together these used 12 vCPU-minutes."]}}